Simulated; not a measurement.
{"formula": "Ba2Ge5Si3O18", "space_group": "P-6", "property": "surface energy and band edges", "of": {"face": "(1 0 -1 2)", "terminations": ["O, with 2 O at 0.85 Å, half a plane of O at 1.21 Å and 2 O at 1.32 Å beneath it as cut", "half a plane of O, with O at 1.35 Å beneath it as cut"]}, "method": {"name": "r²SCAN on a slab", "program": "dft"}, "notes": ["The cut isn't flat, but goes round some atoms.", "The slab's two sides differ, so its energy and stress are their means, and any pair of numbers is in the order of the terminations.", "The slab is bare and stoichiometric. A learned potential (PET-OMat) chose its cut.", "The remaining notes are on the crystal's structure and ground state.", "The gap in r²SCAN is typically 20 to 30% too narrow, by our tests."], "caution": "Some of these results are doubtful; see the notes after them.", "structure": {"cell": {"a": 6.692, "c": 9.763}, "sites": [["Ba", "2g", 0, 0, 0.2532], ["Ge", "2h", "1/3", "2/3", 0.2579], ["Ge", "3j", 0.4496, 0.0247, 0], ["Si", "3k", 0.457, 0.4153, 0.5], ["O", "3j", 0.3845, 0.2518, 0], ["O", "3k", 0.4105, 0.1481, 0.5], ["O", "6l", 0.0987, 0.6666, 0.3628], ["O", "6l", 0.1152, 0.4237, 0.1487]], "relaxed_in": "r²SCAN", "starting_structure": "a calculated one from the Materials Project", "slab": {"atoms": 140, "thickness_A": 18.7, "surface_cell": {"a": 6.69, "b": 15.16, "gamma": 90.0}}}, "values": {"mean_surface_energy_J_per_m2": null, "ionisation_energy_eV": null, "electron_affinity_eV": null}, "ground_state": {"method": "r²SCAN", "program": "dft", "energy_above_hull_meV_per_atom": 12, "magnetic_order": "none"}, "notes_on_the_results": {"notes": ["As cut, the slab has an electric field inside, from a polar cut or from charge that passes between its sides, and it wasn't relaxed. Another termination of this face needn't have one. Such a field tilts a slab's levels, and makes its energy depend on its thickness. So its figures are unreliable, and none is given as a value.", "The cut breaks 6.9 Ba–O (2.74 to 3.35 Å) and 5.9 Ge–O (1.73 to 1.88 Å) bonds per nm², besides 3.0 Ba–O (3.41 Å) contacts, for the two new faces together."], "on_the_method": {"known_error": "None applies, since it gives no value."}}, "run_times": {"this_property": ["The learned potential PET-OMat, first guess at the structure, which DFT may not use (28 atoms): 12 s on 4 vCPUs (AMD EPYC).", "The learned potential PET-OMat, screening and relaxations of candidate slabs, 6 runs: from 2.2 min to 14 min (both of those: at most 128 atoms, 1 face) on 16 vCPUs, summing to 45 min.", "r²SCAN single point, 21 runs: from 32 s (56 atoms, 30 k-points) to 41 min (168 atoms, 45 k-points, cell with vacuum) on 16 vCPUs (Intel Xeon), summing to 3.3 h.", "r²SCAN single point, 3 runs (28 atoms): from 47 s (45 k-points) to 55 s (30 k-points) on 4 vCPUs (Intel Xeon), summing to 2.5 min.", "r²SCAN single point, 3 runs: from 39 s (28 atoms, 42 k-points) to 4.3 min (28 atoms, 105 k-points) on 4 vCPUs, summing to 5.6 min.", "r²SCAN single point, 3 runs: from 89 s (84 atoms, 15 k-points, cell with vacuum) to 2.3 min (28 atoms, 648 k-points) on 16 vCPUs (AMD EPYC), summing to 5.4 min.", "r²SCAN relaxation in a fixed cell (84 atoms, 6 k-points, cell with vacuum, 9 steps): 67 s on 16 vCPUs (AMD EPYC).", "r²SCAN single point with band energies, 2 runs (28 atoms, bands at 1 k-point): 18 s (18 k-points) and 20 s (3×3×3 k-mesh) on 4 vCPUs (Intel Xeon).", "HSE06 single point with band energies (28 atoms, 18 k-points, bands at 1 k-point): 44 s on 16 vCPUs (AMD EPYC).", "Together these used 67 vCPU-hours.", "These runs were for 8 cuts of its faces together."]}}